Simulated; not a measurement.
{"formula": "ScZrMn4", "space_group": "F-43m", "property": "magnetic ground state among collinear orders", "method": {"name": "r²SCAN", "program": "dft", "known_error": "On metals of V to Ni other than oxides and halides in our tests, it told rightly whether a magnet has a net moment or is an antiferromagnet in 82 of 96, made strong magnets' net moments 14% too large on average, and gave moments to 13 of 22 that have no magnetic order. Its competing phases and elements may have used any of our builds. Put on one zero, their energies agreed within 0.13 meV per atom in nine of ten, but about one magnetic run in fifty ended in another state."}, "notes": ["The moments are spins alone, and a site's is that within a sphere whose radius is about 0.4 of its atom's shortest bond.", "Plain r²SCAN's moments in the antiferromagnetic metals that we tested were about right where the measured ones are large, but 1 to 2 μB too high where those are about 2 μB or less. Plain r²SCAN also gives moments, small or large, to many metals that have no magnetic order.", "r²SCAN's large moments on Mn made several metals' volumes over 5% too large in our tests."], "caution": "Some of these results are doubtful; see the notes after them.", "structure": {"cell": {"a": 7.333}, "sites": [["Sc", "4a", 0, 0, 0], ["Zr", "4c", 0.25, 0.25, 0.25], ["Mn", "16e", 0.6251, 0.6251, 0.6251]], "relaxed_in": "r²SCAN", "starting_structure": "a calculated one from the Alexandria database"}, "values": {"magnetic_order": "antiferromagnetic", "kind_of_order_is_decided_in_this_method": true, "net_moment_μB_per_formula_unit": 0.0, "site_moments_μB": {"Mn": [3.21, -3.21]}, "list_of_orders": [{"order": "the ground state's order (spins opposed in 2/3 of the Mn–Mn pairs at 2.59 Å and 2/3 at 4.49 Å)", "energy_meV_per_magnetic_atom": -159}, {"order": "spins opposed in 2/3 of the Mn–Mn pairs at 2.59 Å and 1/3 at 4.49 Å", "energy_meV_per_magnetic_atom": -147}, {"order": "spins opposed in 1/3 of the Mn–Mn pairs at 2.59 Å and 2/3 at 4.49 Å", "energy_meV_per_magnetic_atom": -93}, {"order": "parallel spins on Mn with Sc and Zr opposed", "energy_meV_per_magnetic_atom": 0}]}, "ground_state": {"method": "r²SCAN", "program": "dft", "energy_above_hull_meV_per_atom": 30}, "notes_on_the_results": {"notes": ["By their coarse meshes of k-points, the list's energies can be several meV off.", "Spins are opposed in 2/3 of the Mn–Mn pairs at 2.59 Å. The spins form alternating (100) layers, 1.8 Å apart.", "This is the lowest state found from 24 collinear starts. The list's distances and energies, per Mn, are from rougher runs with fewer k-points, on one structure close to the final one. With the two compared states relaxed and with the full k-points, this state lies 312 meV per Mn below the state that parallel spins led to. Some spins of a parallel start turned over by themselves, so there is no relaxed parallel state to compare with. The list leaves out further states, from −42 up.", "In its magnetic order, a distortion strains the crystal by up to 2.4%, which is averaged out in the structure that is given."]}}